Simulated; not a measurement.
{"formula": "MoOCl2", "space_group": "C2/m", "property": "relaxed structure and ground state", "method": {"name": "r²SCANh", "program": "dft", "in_general": "The crystal is relaxed with density functional theory in a plane-wave PAW code, using r²SCANh, a hybrid of r²SCAN with a tenth of exact exchange, with spin. DFT starts from a learned potential's guess (PET-MAD or PET-OMat) where that lies near the starting structure, and from the starting structure too where the guess goes far. A few collinear magnetic orders are tried wherever a moment survives, and the relaxation keeps the starting symmetry unless such an order lowers it. All this is at 0 K, for perfectly ordered crystals, without zero-point energy, spin–orbit coupling, a Hubbard U or long-range dispersion forces. Here r²SCAN relaxes each crystal first and searches its magnetic orders. r²SCANh then relaxes it again on a coarser k-mesh, and its energy is corrected to the usual mesh by the change that r²SCAN shows between the two. That leaves an error of about 2 meV per atom in an insulator, and up to 20 in a metal. Where both functionals give a crystal no moments and a gap of over 0.15 eV, and r²SCAN shows that the coarser mesh displaces its structure, that is corrected in the same way."}, "notes": ["r²SCANh began from r²SCAN's result, and ran on a coarser k-mesh. Its energy is corrected to the usual mesh by the change that r²SCAN shows between the two, which in a metal leaves it uncertain by 5 to 20 meV per atom."], "values": {"volume_Å3_per_atom": 20.2, "density_g_per_cm3": 3.76, "formation_energy_eV_per_atom": -1.501, "band_gap_eV": 0.0, "magnetic_order": "antiferromagnetic", "net_spin_moment_μB_per_formula_unit": 0.0, "largest_atomic_spin_moment_μB": 0.73}, "structure": {"cell": {"a": 13.495, "b": 3.762, "c": 6.593, "beta": 105.12}, "sites": [["Mo", "4i", -0.0001, 0, 0.2172], ["O", "4i", 0.4998, 0, 0.2217], ["Cl", "4i", 0.1256, 0, 0.5668], ["Cl", "4i", 0.1476, 0, 0.0792]], "relaxed_in": "r²SCANh", "starting_structure": "a calculated one from the Open Quantum Materials Database", "before_relaxation": {"space_group": "C2/m", "cell": {"a": 13.663, "b": 3.795, "c": 6.541, "beta": 105.26}, "sites": [["Mo", "4i", 0, 0, 0.2125], ["O", "4i", 0.4999, 0, 0.2186], ["Cl", "4i", 0.1245, 0, 0.5682], ["Cl", "4i", 0.1484, 0, 0.0819]]}}, "notes_on_the_results": {"notes": ["Relaxed MoOCl₂: space group C2/m, 8 atoms in the primitive cell, 20.20 Å³ per atom, 3.76 g/cm³", "Neighbours: Mo has 2 O at 1.88 Å (178° apart), 4 Cl (2 at 2.40 and 2 at 2.48 Å) and 1 Mo at 2.87 Å [MoO₂Cl₄ octahedron, angles 83 to 107°]. O has 2 Mo at 1.88 Å (178° apart). Cl1 has 2 Mo at 2.48 Å (97° apart). Cl2 has 2 Mo at 2.40 Å (73° apart).", "The strongest bonds, judged by their lengths, form layers, and the shortest contact between those is Cl–Cl at 3.71 Å.", "Formation energy: −1.501 eV per atom, from bcc Mo (space group Im-3m), O₂ molecules and Cl₂ molecules.", "Magnetism: antiferromagnetic, with no net moment. Spins are opposed in all of the Mo–Mo pairs at 2.87 Å and in all at 3.73 Å. The spins form alternating (001) layers, 2.8 to 3.6 Å apart. The pairs that O bridges at over 140° are Mo–O–Mo at 3.76 Å (178°), all parallel. The moments within atomic spheres, whose radii are about 0.4 of each atom's shortest bond and so grow with it, are Mo ±0.73, O ±0.06 μB. r²SCAN searched the magnetic orders from 13 collinear starts, and its best with opposed spins was then relaxed in r²SCANh, as were parallel spins. In r²SCANh it lies 78 meV per Mo below them, give or take 80 on these k-meshes, which is too little to rank them. In r²SCAN itself, the best order with opposed spins lies 7.2 meV per Mo below parallel spins.", "r²SCAN had relaxed the crystal to 20.14 Å³ per atom.", "Band gap (r²SCANh): none, so it is a metal. The run keeps the crystal's symmetry, so it would miss a gap that needs orbitals or charges to order."]}, "run_times": {"this_calculation": ["The learned potential PET-MAD, first guess at the structure, which DFT may not use (8 atoms): 11 s on 4 vCPUs (AMD EPYC).", "r²SCAN single point, 9 runs (8 atoms): from 7 s (135 k-points, light settings) to 33 s (135 k-points, spin-polarised, light settings) on 4 vCPUs, summing to 2.9 min.", "r²SCAN single point, 14 runs (spin-polarised): from 6 s (16 atoms, 64 k-points, light settings) to 60 s (8 atoms, 600 k-points) on 16 vCPUs, summing to 6.0 min.", "r²SCAN relaxation, 13 runs: from 46 s (16 atoms, 294 k-points, spin-polarised, 3 steps) to 5.5 min (8 atoms, 588 k-points, spin-polarised, 7 steps) on 16 vCPUs, summing to 32 min.", "r²SCAN+U single point, 8 runs: from 10 s (8 atoms, 135 k-points, light settings) to 2.1 min (8 atoms, 72 k-points, spin-polarised) on 4 vCPUs (Intel Xeon), summing to 5.1 min.", "r²SCAN+U single point, 13 runs (spin-polarised): from 8 s to 2.0 min (both of those: 16 atoms, 64 k-points, light settings) on 16 vCPUs (AMD EPYC), summing to 7.0 min.", "r²SCAN+U search for the lowest filling of the orbitals, 2 runs (spin-polarised, light settings): 15 s (16 atoms, 8 k-points) and 90 s (8 atoms, 16 k-points) on 4 vCPUs (Intel Xeon).", "r²SCANh single point, 9 runs (8 atoms, 80 k-points, spin-polarised): 89 s to 5.4 min each on 16 vCPUs, summing to 32 min.", "PBEsol+U single point, 6 runs (8 atoms, 16 k-points, spin-polarised): 3 to 7 s each on 4 vCPUs (Intel Xeon), summing to 28 s.", "PBEsol+U search for the lowest filling of the orbitals, 3 runs (8 atoms, 16 k-points, spin-polarised, light settings): 12 to 37 s each on 4 vCPUs (Intel Xeon), summing to 86 s.", "r²SCANh relaxation, 3 runs (8 atoms, 80 k-points, spin-polarised): from 12 min (5 steps) to 24 min (6 steps) on 16 vCPUs, summing to 57 min.", "Together these used 36 vCPU-hours."]}}